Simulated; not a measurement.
{"formula": "BaMgSb2", "space_group": "P4/nmm", "property": "plasma frequency and Fermi velocity", "method": {"name": "r²SCAN+rVV10", "program": "The DFT code and BoltzTraP2 26.3.1", "known_error": "In our tests on 28 metals, its plasma frequencies missed the measured ones by 13% in the median and were mostly too high, most of all in the magnets Fe and FeSn, at 1.7 and 2.6 times the measured."}, "caution": "Some of these results are doubtful; see the notes after them.", "structure": {"origin_choice": 2, "cell": {"a": 4.537, "c": 12.456}, "sites": [["Ba", "2c", 0.25, 0.25, 0.2772], ["Mg", "2a", 0.75, 0.25, 0], ["Sb", "2b", 0.75, 0.25, 0.5], ["Sb", "2c", 0.25, 0.25, 0.8592]], "relaxed_in": "r²SCAN+rVV10", "starting_structure": "a calculated one from the Alexandria database"}, "values": {"plasma_frequency_eV": null, "rms_fermi_velocity_1e5_m_per_s": null, "resistivity_times_mean_free_path_1e-16_ohm_m2": null}, "ground_state": {"method": "r²SCAN+rVV10", "program": "dft", "energy_above_hull_meV_per_atom": 5, "magnetic_order": "none"}, "notes_on_the_results": {"notes": ["The sums over the Fermi surface are at 300 K, without spin–orbit coupling. The plasma frequency is Drude's, unscreened. All electrons are taken to have one mean free path λ, which isn't calculated. Correlations that make electrons heavier are left out. The figures below failed a check, so they are only a guide, and aren't given as values.", "The plasma frequency is 4.22 eV in the ab plane and 0.15 along c, with a root mean square of 3.45. The root-mean-square velocity is 9.34 × 10⁵ m/s. On their own k-mesh, these sums have 0.17 states per eV and atom at the Fermi level.", "The resistivity times λ is 35.0 × 10⁻¹⁶ Ω m² in the ab plane and 2100 along c, with a harmonic mean of 52.1. A product of over 999 isn't given as a value, since it is only rough, and the k-mesh's noise can make it far too low.", "These figures aren't settled: between the two densest k-meshes that were used, the lowest, the middle and the highest plasma frequency differ by 0.01, 0.60 and 0.60 eV, and their root mean square by 14%.", "A plasma frequency under 0.2 eV may be mostly the k-mesh's noise.", "These figures fail our check of the slopes at some points, where the interpolated ones are about 19% too shallow.", "The remaining notes are on the crystal's structure and ground state.", "The ground state's bands, in r²SCAN+rVV10, touch or overlap only slightly, and that functional can close a real gap."]}, "run_times": {"this_property": ["r²SCAN+rVV10 single point with band energies (8 atoms, 100 k-points, bands at 42 k-points): 16 s on 4 vCPUs (Intel Xeon).", "r²SCAN+rVV10 single point with band energies, 16 runs (8 atoms, 100 k-points): from 8 s (bands at 216 k-points) to 78 s (bands at 2,393 k-points) on 16 vCPUs (Intel Xeon), summing to 9.2 min.", "BoltzTraP2, band interpolation and Boltzmann transport, 5 runs (8 atoms, 4 bands): from 3 s (42 irreducible k-points) to 14 s (1,320 irreducible k-points) on 4 vCPUs (AMD EPYC), summing to 30 s.", "BoltzTraP2, band interpolation and Boltzmann transport, 2 runs (8 atoms, 4 bands): 54 s (3,528 irreducible k-points) and 7.2 min (9,570 irreducible k-points) on 32 vCPUs (AMD EPYC).", "Together these used 6.9 vCPU-hours."]}}